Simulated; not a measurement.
{"material": "amorphous Hf₀.₈Zr₀.₂O₂ on monolayer MoTe₂", "family": "amorphous insulators on monolayer channels", "design": {"channel": "MoTe2", "host": "Hf", "guest": "Zr", "share": 0.2, "nitrogen": 0}, "what": "one periodic stack of amorphous Hf₀.₈Zr₀.₂O₂ and monolayer MoTe₂, with two interfaces", "formula": "Hf36Mo12Zr9H8O94Te24", "method": "A stack is periodic, with one perfect trigonal prismatic sheet of 12 formula units between the two faces of a film of the insulator. The film was melted and quenched alone by the learned potential PET-MAD, with every mass set to 25 u, and four hydrogens on each face, which extra anions balance (two H₂O in an oxide). Restraints kept it within 21 Å, the anions apart, and each hydrogen on an anion near its face. That potential, with D3's dispersion, laid the sheet on the film and set the stack's height. Then r²SCAN+rVV10 relaxed its atoms for up to about eight steps at Γ, and r²SCAN at one other k-point lined up the sheet and the film's middle by the potentials at their atoms. The insulator's edges are medians over 6 cells of the glass alone, which PET-MAD quenched and r²SCAN relaxed. They are from PBE0 with 1/ε∞ of exact exchange, in one snapshot of PET-MAD's zero-point and 300 K vibrations. The sheet is cut from the 2H crystal, as r²SCAN+rVV10 relaxes that. Its edges are the free sheet's in HSE06, each moved as spin–orbit coupling moves r²SCAN's. The code is our DFT code, but for the crystal, the spin–orbit shifts and the glass's ε∞, which are VASP's.", "check_against_measurements": {"summary": "This method failed its check, against 20 barriers for holes by photoemission on MoS₂ and WS₂ of one or more layers. A change of insulator was 1.31 eV off (root mean square), where 0.5 was allowed and predicting no change gives 1.28. The values were 1.0 eV off, and the worst, one each of TiO₂ and ZnO, 2.5 eV. Three changes of channel on silica were 0.95 eV off, against 0.57. Six conduction edges by internal photoemission were from 0.4 eV too low to 1.4 eV too high. These figures are from before hydrogen was tethered to the anions in the melt. The channel's gap, which the barrier for electrons subtracts, is unchecked, as are the density, the permittivity and the bonds.", "properties": {}}, "caveats": ["The barriers rest on the dipoles of the film's faces, which the potential and the assumed amount of hydrogen set, and the standard errors leave that out. The potential feels no long-range field, and nothing keeps a film unpolarised. So a stack's barriers are for the film's middle, between faces whose own can differ by 2 eV. An insulator that is grown on a sheet may meet it quite differently, and its screening of the sheet's gap isn't included.", "A stack has a gap if r²SCAN gives it over 0.3 eV at its one k-point. The others are averaged in, and the mean is unsound if they are the majority.", "By our own rule, a cell is partly crystallised if its cations' strongest Bragg peak is over half a perfect crystal's. Glassy ones have 0.15 to 0.4 of it, and some lie between.", "The hybrid's gaps of these glasses can miss those of real films by about 2 eV either way. Silica's is 9.9 eV against a measured 8.9 (Afanas'ev and Stesmans, 2000).", "The quick quench leaves defects in some films, such as molecules of water, or silicon with under four anions."], "this_stack": {"electron_barrier_ev": 1.654, "hole_barrier_ev": 3.039, "r2scan_gap_at_one_k_point_ev": 1.521}, "mean_of_all_stacks": {"electron_barrier_ev": 1.819, "hole_barrier_ev": 2.875, "percent_with_a_gap": 100.0}, "partly_crystallised": false, "strongest_bragg_peak_of_the_cations": 0.273, "closest_pair_across_without_hydrogen": {"atoms": "Te–O", "angstrom": 3.0}, "hydrogens_on_no_anion": 0, "quench_ps": 13.8, "structure_from_learned_potential": {"lattice_angstrom": [[12.271, 0.0, 0.0], [-6.135, 10.627, 0.0], [0.0, 0.0, 23.615]], "sites_fractional": [["Mo", 0.1995, 0.6741, 0.0819], ["Te", 0.8676, 0.3409, 0.0053], ["Te", 0.8663, 0.3409, 0.158], ["Mo", 0.3664, 0.0067, 0.0814], ["Te", 0.0329, 0.6733, 0.0054], ["Te", 0.0323, 0.6729, 0.1581], ["Mo", 0.1991, 0.1731, 0.0823], ["Te", 0.8654, 0.8399, 0.0068], ["Te", 0.8666, 0.8388, 0.159], ["Mo", 0.3656, 0.5063, 0.0825], ["Te", 0.0322, 0.1726, 0.0066], ["Te", 0.0346, 0.1748, 0.1593], ["Mo", 0.5325, 0.8401, 0.083], ["Te", 0.1992, 0.5062, 0.0063], ["Te", 0.1994, 0.5074, 0.1582], ["Mo", 0.5326, 0.3404, 0.0813], ["Te", 0.1987, 0.0064, 0.0061], ["Te", 0.1985, 0.005, 0.1573], ["Mo", 0.6992, 0.6736, 0.0827], ["Te", 0.3649, 0.3395, 0.006], ["Te", 0.3664, 0.3391, 0.1583], ["Mo", 0.8684, 0.0068, 0.0839], ["Te", 0.5326, 0.6735, 0.0067], ["Te", 0.5319, 0.6728, 0.1586], ["Mo", 0.7019, 0.1747, 0.0814], ["Te", 0.3673, 0.8403, 0.0055], ["Te", 0.3662, 0.8413, 0.1582], ["Mo", 0.8664, 0.5071, 0.0816], ["Te", 0.5335, 0.173, 0.0054], ["Te", 0.5361, 0.175, 0.1556], ["Mo", 0.0319, 0.8387, 0.0818], ["Te", 0.6994, 0.5078, 0.0058], ["Te", 0.6988, 0.5058, 0.1578], ["Mo", 0.033, 0.3403, 0.0825], ["Te", 0.7024, 0.0061, 0.0085], ["Te", 0.6999, 0.0079, 0.1585], ["O", 0.2046, 0.4542, 0.7221], ["O", 0.7043, 0.3159, 0.7327], ["O", 0.9356, 0.293, 0.7084], ["O", 0.3829, 0.1294, 0.2546], ["Hf", 0.1543, 0.2301, 0.5957], ["Hf", 0.3633, 0.6255, 0.3709], ["Hf", 0.7054, 0.6297, 0.5245], ["O", 0.8822, 0.9676, 0.3862], ["Zr", 0.1027, 0.2728, 0.7515], ["O", 0.0529, 0.4617, 0.7994], ["O", 0.2458, 0.9536, 0.5043], ["Hf", 0.5546, 0.6752, 0.6383], ["Hf", 0.7489, 0.7807, 0.7506], ["O", 0.6019, 0.8856, 0.4404], ["O", 0.8174, 0.2127, 0.5419], ["O", 0.3067, 0.8186, 0.7369], ["Hf", 0.5274, 0.7753, 0.5142], ["O", 0.5505, 0.2901, 0.817], ["O", 0.6418, 0.9751, 0.8811], ["Hf", 0.4914, 0.4021, 0.4186], ["O", 0.0586, 0.6625, 0.7333], ["Hf", 0.2532, 0.4282, 0.4849], ["O", 0.1683, 0.1297, 0.769], ["O", 0.2053, 0.4898, 0.3307], ["O", 0.0707, 0.8135, 0.8347], ["O", 0.8739, 0.7776, 0.5605], ["O", 0.1713, 0.9223, 0.7299], ["Hf", 0.0081, 0.8982, 0.3874], ["O", 0.0344, 0.7482, 0.3827], ["O", 0.6312, 0.6954, 0.4661], ["Hf", 0.5271, 0.9663, 0.3799], ["O", 0.9585, 0.2101, 0.8074], ["O", 0.4146, 0.1705, 0.531], ["O", 0.4768, 0.0394, 0.602], ["O", 0.4047, 0.0102, 0.3431], ["O", 0.9042, 0.4217, 0.6024], ["O", 0.7545, 0.7813, 0.6617], ["O", 0.7837, 0.0297, 0.6426], ["O", 0.0969, 0.3568, 0.6182], ["Hf", 0.1864, 0.6016, 0.7559], ["Hf", 0.3603, 0.2326, 0.7822], ["Hf", 0.3947, 0.5097, 0.7462], ["O", 0.9659, 0.1177, 0.579], ["O", 0.0805, 0.1666, 0.6809], ["O", 0.3704, 0.641, 0.4601], ["O", 0.7668, 0.5376, 0.6947], ["O", 0.5312, 0.8267, 0.6691], ["Zr", 0.7298, 0.0798, 0.4898], ["O", 0.8447, 0.4889, 0.8068], ["Hf", 0.9986, 0.0966, 0.4814], ["Zr", 0.2654, 0.1175, 0.4681], ["O", 0.4925, 0.4112, 0.748], ["O", 0.0199, 0.9296, 0.4716], ["O", 0.5737, 0.6558, 0.7277], ["O", 0.3449, 0.3165, 0.4861], ["O", 0.4071, 0.2183, 0.4025], ["Zr", 0.9381, 0.5463, 0.5342], ["O", 0.4647, 0.9514, 0.8158], ["O", 0.6991, 0.1471, 0.3567], ["O", 0.5365, 0.6681, 0.3521], ["Hf", 0.2484, 0.8936, 0.8029], ["O", 0.2862, 0.2692, 0.3128], ["O", 0.2829, 0.3527, 0.7946], ["Zr", 0.4322, 0.0008, 0.516], ["O", 0.4251, 0.6573, 0.5788], ["Hf", 0.612, 0.0119, 0.6372], ["O", 0.398, 0.7949, 0.3448], ["O", 0.5784, 0.5436, 0.5911], ["Hf", 0.8433, 0.0987, 0.3564], ["O", 0.7239, 0.162, 0.8097], ["O", 0.3526, 0.4476, 0.4032], ["O", 0.1897, 0.5425, 0.5338], ["Hf", 0.3958, 0.1307, 0.6356], ["O", 0.9996, 0.9341, 0.6321], ["O", 0.9004, 0.4798, 0.3532], ["O", 0.2133, 0.648, 0.661], ["O", 0.3705, 0.8152, 0.5396], ["O", 0.8573, 0.9815, 0.8848], ["Hf", 0.8396, 0.931, 0.5929], ["O", 0.221, 0.715, 0.8324], ["Hf", 0.1822, 0.7981, 0.6714], ["Hf", 0.174, 0.3107, 0.3551], ["O", 0.7901, 0.5431, 0.585], ["Hf", 0.4537, 0.3613, 0.5613], ["O", 0.8209, 0.7415, 0.3752], ["Hf", 0.6699, 0.4478, 0.7712], ["O", 0.8197, 0.9708, 0.5084], ["O", 0.9753, 0.4859, 0.4639], ["Hf", 0.687, 0.7985, 0.3897], ["O", 0.6603, 0.877, 0.7823], ["O", 0.2095, 0.9835, 0.3947], ["O", 0.0997, 0.0019, 0.3116], ["O", 0.3165, 0.2355, 0.6231], ["O", 0.7536, 0.6441, 0.7985], ["O", 0.6753, 0.9375, 0.3397], ["O", 0.0019, 0.221, 0.3198], ["O", 0.8845, 0.158, 0.4356], ["O", 0.4245, 0.1586, 0.7197], ["O", 0.5558, 0.0263, 0.7168], ["O", 0.109, 0.27, 0.5136], ["O", 0.6551, 0.4767, 0.3801], ["O", 0.3089, 0.4108, 0.5685], ["O", 0.39, 0.5209, 0.6632], ["O", 0.5579, 0.3066, 0.616], ["O", 0.662, 0.7777, 0.5675], ["O", 0.1173, 0.3822, 0.4246], ["O", 0.0306, 0.7278, 0.6204], ["Hf", 0.2509, 0.531, 0.6156], ["O", 0.58, 0.4488, 0.4947], ["Zr", 0.3046, 0.1203, 0.3296], ["O", 0.3481, 0.0765, 0.8217], ["O", 0.6024, 0.9575, 0.5496], ["Hf", 0.4884, 0.8441, 0.7516], ["O", 0.19, 0.6547, 0.4021], ["Hf", 0.8031, 0.0402, 0.8191], ["Hf", 0.2359, 0.7033, 0.4888], ["Zr", 0.9019, 0.2397, 0.619], ["Hf", 0.047, 0.4832, 0.3882], ["O", 0.1936, 0.7992, 0.2854], ["O", 0.8321, 0.5954, 0.4774], ["Hf", 0.9427, 0.6778, 0.7887], ["Hf", 0.0474, 0.9914, 0.7165], ["Hf", 0.8622, 0.6955, 0.6432], ["Hf", 0.5484, 0.1322, 0.7818], ["Hf", 0.2392, 0.8345, 0.3663], ["Hf", 0.8401, 0.5868, 0.3921], ["O", 0.9223, 0.7854, 0.726], ["O", 0.8946, 0.971, 0.7623], ["O", 0.7197, 0.2047, 0.6411], ["Hf", 0.088, 0.889, 0.5545], ["O", 0.1382, 0.1597, 0.4171], ["O", 0.1453, 0.0879, 0.54], ["O", 0.089, 0.7199, 0.5207], ["O", 0.376, 0.6572, 0.7752], ["Zr", 0.7358, 0.3786, 0.6427], ["O", 0.3611, 0.8752, 0.4389], ["O", 0.5739, 0.0848, 0.4576], ["O", 0.234, 0.9515, 0.619], ["Zr", 0.8755, 0.333, 0.7784], ["H", 0.2586, 0.8081, 0.2598], ["H", 0.0628, 0.0234, 0.2808], ["H", 0.4166, 0.0735, 0.258], ["H", 0.7075, 0.2274, 0.3662], ["H", 0.6226, 0.8976, 0.8997], ["H", 0.9351, 0.9804, 0.8833], ["H", 0.563, 0.9614, 0.8611], ["H", 0.1689, 0.6726, 0.8646]]}, "structure_after_r2scan": {"lattice_angstrom": [[12.271, 0.0, 0.0], [-6.135, 10.627, 0.0], [0.0, 0.0, 23.615]], "sites_fractional": [["Mo", 0.2443, 0.6487, 0.0865], ["Te", 0.9114, 0.3136, 0.0095], ["Te", 0.9123, 0.3156, 0.1636], ["Mo", 0.4133, 0.9817, 0.0868], ["Te", 0.0781, 0.6478, 0.0098], ["Te", 0.0763, 0.6458, 0.1627], ["Mo", 0.2463, 0.151, 0.0863], ["Te", 0.9121, 0.815, 0.0102], ["Te", 0.9128, 0.8138, 0.164], ["Mo", 0.4126, 0.4824, 0.0858], ["Te", 0.078, 0.1474, 0.0105], ["Te", 0.0802, 0.1492, 0.1634], ["Mo", 0.5767, 0.8129, 0.0884], ["Te", 0.2439, 0.4812, 0.0105], ["Te", 0.2451, 0.4814, 0.1623], ["Mo", 0.5762, 0.3141, 0.0866], ["Te", 0.2456, 0.9816, 0.011], ["Te", 0.2448, 0.9823, 0.1619], ["Mo", 0.7457, 0.6502, 0.087], ["Te", 0.4119, 0.3157, 0.0094], ["Te", 0.4119, 0.318, 0.1627], ["Mo", 0.9145, 0.9806, 0.0877], ["Te", 0.5795, 0.6501, 0.0105], ["Te", 0.5777, 0.6465, 0.1638], ["Mo", 0.7467, 0.15, 0.0869], ["Te", 0.4126, 0.8149, 0.011], ["Te", 0.41, 0.8142, 0.1638], ["Mo", 0.912, 0.4801, 0.086], ["Te", 0.5792, 0.1485, 0.0104], ["Te", 0.5803, 0.1489, 0.1623], ["Mo", 0.077, 0.813, 0.0865], ["Te", 0.7443, 0.4819, 0.0109], ["Te", 0.7448, 0.4809, 0.1623], ["Mo", 0.0765, 0.3134, 0.0866], ["Te", 0.7459, 0.98, 0.0139], ["Te", 0.7466, 0.9822, 0.1636], ["O", 0.1929, 0.4583, 0.7192], ["O", 0.6891, 0.3196, 0.7308], ["O", 0.9194, 0.297, 0.7061], ["O", 0.4337, 0.1875, 0.266], ["Hf", 0.1397, 0.234, 0.5942], ["Hf", 0.3514, 0.6304, 0.37], ["Hf", 0.6926, 0.6345, 0.5234], ["O", 0.8729, 0.9756, 0.3835], ["Zr", 0.0914, 0.279, 0.7515], ["O", 0.0417, 0.4627, 0.796], ["O", 0.232, 0.9583, 0.5025], ["Hf", 0.5416, 0.6814, 0.6372], ["Hf", 0.7356, 0.785, 0.7498], ["O", 0.5912, 0.8916, 0.4399], ["O", 0.807, 0.2192, 0.5394], ["O", 0.2936, 0.8232, 0.7364], ["Hf", 0.5136, 0.7809, 0.5132], ["O", 0.5379, 0.2946, 0.816], ["O", 0.6414, 0.9921, 0.8841], ["Hf", 0.4794, 0.4094, 0.4174], ["O", 0.0465, 0.6682, 0.7322], ["Hf", 0.2375, 0.4316, 0.4835], ["O", 0.1556, 0.1353, 0.7682], ["O", 0.1921, 0.4954, 0.3297], ["O", 0.0565, 0.817, 0.833], ["O", 0.8612, 0.7839, 0.5591], ["O", 0.1585, 0.927, 0.7286], ["Hf", 0.9998, 0.9079, 0.3837], ["O", 0.0254, 0.7572, 0.381], ["O", 0.6173, 0.6994, 0.4654], ["Hf", 0.5159, 0.9707, 0.3781], ["O", 0.9444, 0.2146, 0.806], ["O", 0.403, 0.1749, 0.5271], ["O", 0.4604, 0.0426, 0.6006], ["O", 0.3938, 0.014, 0.3419], ["O", 0.8897, 0.4267, 0.6013], ["O", 0.7413, 0.787, 0.6609], ["O", 0.7678, 0.0342, 0.6409], ["O", 0.0825, 0.361, 0.6163], ["Hf", 0.174, 0.6059, 0.7538], ["Hf", 0.3486, 0.2377, 0.7824], ["Hf", 0.3822, 0.5146, 0.7444], ["O", 0.9519, 0.1222, 0.5787], ["O", 0.0703, 0.1733, 0.68], ["O", 0.3578, 0.6468, 0.459], ["O", 0.7548, 0.5431, 0.6938], ["O", 0.5181, 0.8318, 0.6685], ["Zr", 0.7168, 0.0853, 0.488], ["O", 0.8325, 0.4918, 0.8048], ["Hf", 0.9851, 0.1015, 0.4783], ["Zr", 0.2525, 0.1225, 0.4657], ["O", 0.4798, 0.4156, 0.7468], ["O", 0.0103, 0.9379, 0.4682], ["O", 0.5611, 0.6601, 0.7267], ["O", 0.3316, 0.3217, 0.4847], ["O", 0.3956, 0.2262, 0.4008], ["Zr", 0.9245, 0.5501, 0.5324], ["O", 0.4543, 0.9559, 0.8155], ["O", 0.6845, 0.1498, 0.3515], ["O", 0.525, 0.6713, 0.3528], ["Hf", 0.2341, 0.8968, 0.8023], ["O", 0.2736, 0.2743, 0.3108], ["O", 0.2705, 0.3588, 0.7936], ["Zr", 0.4197, 0.0073, 0.5138], ["O", 0.4117, 0.6636, 0.578], ["Hf", 0.596, 0.0161, 0.6361], ["O", 0.3875, 0.7996, 0.3448], ["O", 0.5649, 0.5496, 0.5892], ["Hf", 0.8301, 0.1033, 0.3528], ["O", 0.7104, 0.1645, 0.8067], ["O", 0.3382, 0.4521, 0.4023], ["O", 0.1775, 0.5471, 0.5327], ["Hf", 0.3831, 0.1361, 0.6352], ["O", 0.9851, 0.9392, 0.6314], ["O", 0.8886, 0.4875, 0.3519], ["O", 0.2015, 0.6529, 0.66], ["O", 0.3557, 0.8202, 0.5384], ["O", 0.8512, 0.9825, 0.8819], ["Hf", 0.8262, 0.9368, 0.5918], ["O", 0.2063, 0.7168, 0.8308], ["Hf", 0.1706, 0.8039, 0.6703], ["Hf", 0.162, 0.3153, 0.3532], ["O", 0.7764, 0.5488, 0.5838], ["Hf", 0.4408, 0.3668, 0.5598], ["O", 0.8116, 0.7495, 0.3739], ["Hf", 0.6573, 0.4524, 0.7703], ["O", 0.8077, 0.9768, 0.5067], ["O", 0.9686, 0.4978, 0.4616], ["Hf", 0.6758, 0.8037, 0.3891], ["O", 0.6478, 0.8818, 0.782], ["O", 0.2014, 0.9936, 0.3926], ["O", 0.0951, 0.007, 0.3074], ["O", 0.3012, 0.2364, 0.6194], ["O", 0.7401, 0.6475, 0.7973], ["O", 0.6615, 0.9389, 0.3392], ["O", 0.9897, 0.2295, 0.3189], ["O", 0.868, 0.1611, 0.4321], ["O", 0.4098, 0.1648, 0.7185], ["O", 0.5387, 0.0306, 0.7151], ["O", 0.0944, 0.2735, 0.5122], ["O", 0.6444, 0.4862, 0.3806], ["O", 0.2949, 0.4152, 0.5673], ["O", 0.3787, 0.5253, 0.6614], ["O", 0.5428, 0.3108, 0.6145], ["O", 0.6487, 0.7848, 0.5665], ["O", 0.1036, 0.3878, 0.4232], ["O", 0.0175, 0.734, 0.6209], ["Hf", 0.2376, 0.5344, 0.6145], ["O", 0.5671, 0.4529, 0.4936], ["Zr", 0.3035, 0.1315, 0.3262], ["O", 0.335, 0.0799, 0.8201], ["O", 0.5882, 0.9639, 0.5479], ["Hf", 0.4763, 0.85, 0.7517], ["O", 0.1783, 0.6601, 0.4007], ["Hf", 0.7931, 0.0441, 0.819], ["Hf", 0.2223, 0.7073, 0.4875], ["Zr", 0.8873, 0.2436, 0.6174], ["Hf", 0.0362, 0.489, 0.3844], ["O", 0.1897, 0.8029, 0.2847], ["O", 0.8191, 0.6006, 0.4763], ["Hf", 0.9291, 0.6811, 0.7873], ["Hf", 0.0349, 0.9971, 0.7156], ["Hf", 0.8493, 0.701, 0.642], ["Hf", 0.5353, 0.1356, 0.7814], ["Hf", 0.2279, 0.8412, 0.3656], ["Hf", 0.8297, 0.5946, 0.3912], ["O", 0.909, 0.7899, 0.7251], ["O", 0.8815, 0.9762, 0.7601], ["O", 0.7032, 0.2088, 0.6381], ["Hf", 0.0764, 0.8951, 0.5531], ["O", 0.1247, 0.1668, 0.4148], ["O", 0.1307, 0.0921, 0.5378], ["O", 0.0762, 0.7245, 0.521], ["O", 0.3632, 0.6621, 0.7729], ["Zr", 0.722, 0.3836, 0.6414], ["O", 0.3486, 0.8802, 0.438], ["O", 0.5626, 0.0908, 0.4553], ["O", 0.22, 0.9574, 0.6176], ["Zr", 0.8612, 0.3358, 0.7766], ["H", 0.2584, 0.8126, 0.2613], ["H", 0.0572, 0.0269, 0.2762], ["H", 0.4841, 0.1478, 0.2713], ["H", 0.6925, 0.2305, 0.3601], ["H", 0.6296, 0.9281, 0.9113], ["H", 0.9304, 0.9844, 0.8841], ["H", 0.5591, 0.9707, 0.8666], ["H", 0.1563, 0.6751, 0.8637]]}, "definitions": "The barrier for holes is the channel's valence edge less the insulator's, and that for electrons is the insulator's conduction edge less the channel's. By our own rule, the glass's valence edge passes over one filled level for every 20 anions, which in oxides usually puts it 0.2 to 0.7 eV under the highest, and with nitrogen can put it further. Its conduction edge passes over up to as many empty levels that are spread over fewer than ten atoms.", "run_times": ["r²SCAN and HSE06 on the channel in our DFT code, 2 runs (3 to 12 atoms): 17 to 235 s each on 16 vCPUs (AMD EPYC, Intel Xeon).", "melt, quench and vibrations of the glass with PET-MAD, 6 runs (105 atoms): 1,433 to 2,146 s each on 4 vCPUs (AMD EPYC).", "r²SCAN relaxation of the glass in our DFT code, 6 runs (105 atoms): 159 to 619 s each on 16 vCPUs (AMD EPYC, Intel Xeon).", "levels of the glass in our DFT code, once with HSE06 and twice with dielectric-dependent PBE0, 6 runs (105 atoms): 418 to 557 s each on 16 vCPUs (AMD EPYC).", "melt and quench of the film with PET-MAD, 16 runs (147 atoms): 833 to 2,819 s each on 4 vCPUs (AMD EPYC, Intel Xeon).", "relaxation of the sheet on the film with PET-MAD and D3, 16 runs (183 atoms): 457 to 833 s each on 4 vCPUs (AMD EPYC).", "r²SCAN+rVV10 relaxation of the stack in our DFT code, 16 runs (183 atoms): 135 to 378 s each on 16 vCPUs (AMD EPYC, Intel Xeon)."]}